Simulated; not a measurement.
{"formula": "AlSb", "space_group": "F-43m", "property": "point defect", "of": {"defect": "Si on Al's site"}, "method": {"name": "r²SCAN+rVV10 supercell at one k-point, searched from several starting structures in PBEsol, corrected for its size, and set against HSE06's band edges, with the energies of the states that are stable or nearly so from a larger supercell of 128 atoms", "program": "VASP 6.6.1, with our DFT code for the band edges and the permittivity, and pydefect 0.10.1 for the correction", "known_error": "Twenty donors' levels were 0.15 eV from measured ones on average, but the seven deeper than 0.1 eV were 0.4 off and the worst 1.4; formation energies were 0.5 eV off for Schottky and Frenkel pairs, nearly all in halides, and a like calculation of neutral oxygen vacancies was 0.8 eV off; those tests had no larger supercell."}, "notes": ["Charges from +1 to −3 were calculated, in a supercell of 54 atoms whose images lie 13.1 Å apart. There, at one mean-value k-point, away from Γ, VASP relaxed 16 defect structures with PBEsol, and then, with r²SCAN+rVV10, the best at each charge that the defect held. A relaxation stops, often at its first step in the second functional, once it is predicted to gain under 4 meV more in the first or 8 meV in the second, and that gain is counted. One that runs out of steps may have up to 50 meV left. The size correction (after Kumagai and Oba) uses a static permittivity of 11.4.", "Only the nearest neighbours are listed, so longer bonds may be left out.", "The remaining notes are on the crystal's structure and ground state.", "The gap in r²SCAN+rVV10 is typically 20 to 30% too narrow, by our tests.", "With spin–orbit coupling a gap in r²SCAN+rVV10 is usually too narrow, so it needn't be nearer the real one than the gap without."], "caution": "Some of these results are doubtful; see the notes after them.", "structure": {"cell": {"a": 6.158}, "sites": [["Al", "4a", 0, 0, 0], ["Sb", "4c", 0.25, 0.25, 0.25]], "relaxed_in": "r²SCAN+rVV10", "starting_structure": "a measured one from the Crystallography Open Database"}, "values": {"host_band_gap_eV": 1.76, "stable_charges": null, "transition_levels": [{"charges": "+1/0", "above_valence_band_eV": null, "below_conduction_band_eV": null}, {"charges": "0/-1", "above_valence_band_eV": null, "below_conduction_band_eV": null}], "formation_energy_with_fermi_level_at_valence_band_top_eV": {"+1": 0.04, "0": null, "-1": 2.95, "-2": 5.04}, "formation_energy_with_fermi_level_in_mid_gap_eV": null, "growth_for_these_energies": {"favours_the_defect": "most", "chemical_potentials_from_elements_at_0_K_eV": {"Si": 0.0, "Al": -0.48}, "in_equilibrium_with": ["elemental Sb", "elemental Si"]}, "unpaired_electrons": {"+1": 0, "0": 1, "-1": 0}}, "ground_state": {"method": "r²SCAN+rVV10", "program": "our DFT code", "energy_above_hull_meV_per_atom": 0, "magnetic_order": "none"}, "notes_on_the_results": {"notes": ["Aligned by the mean electrostatic potential, HSE06's valence-band top lies 0.21 eV below r²SCAN+rVV10's, and its conduction-band bottom 0.13 eV above r²SCAN+rVV10's, whose gap is 1.42 eV with the supercell's settings. These values leave out spin–orbit coupling, which narrows the ground state's gap by 0.21 eV. Unless it is said below, a deep level stays put while those edges move, so its depth changes by that edge's shift.", "With r²SCAN+rVV10, VASP also relaxed the states that are stable or nearly so in a larger supercell, of 128 atoms whose images lie 17.4 Å apart, and corrected them likewise. That changed their energies by −0.02 eV at +1, +0.03 eV at 0, +0.05 eV at 0 with the electron trapped and +0.01 eV at −1. The results include those changes, while the structures, the relaxation that follows a capture and any other state's energy are the first cell's. Counting from the valence-band top, the first cell alone gave (+1/0) at 1.24 eV; (0/−1) unsettled at 1.63 eV. Not all of that is settled.", "The charges' crossing (+1/−1) lies 1.45 eV above the valence-band top.", "At a charge of +1, it has 4 Sb at 2.63 Å, where Al had 4 Sb at 2.67 Å. At a charge of −1, it has 3 Sb at 2.66 Å and 3 Al at 3.11 to 3.18 Å, where Al had 4 Sb at 2.67 Å, and lies 1.8 Å off the site. At a charge of 0 the defect has the localised electron. 29% of its orbital is on one Si, with 39% in all on three Sb nearby. The Si's 4 bonds to Sb, of 2.63 Å, lengthen by between 0.02 and 0.05 Å.", "The following capture's numbers are only for information, and aren't settled, since the energy of one of its two charges isn't. At a charge of 0 the defect can capture a hole from the valence-band top, which frees 1.31 eV. The atoms then move, by 2.8 amu^½ Å in mass-weighted distance, and give 0.19 eV to phonons, so the emission peaks at 1.12 eV. Of that relaxation, 0.02 eV is the correction for the cell's size, mostly for the ions' polarisation beyond it. The motion and its forces are only those within the cell. By the forces that set off that motion, the phonons' mean energy is 28 meV, and so the Huang–Rhys factor is 6.9. That makes the band 0.17 eV wide at half its height in the cold, and 0.25 eV at 300 K. The two states' parabolas cross 1.6 eV up, which is the classical barrier to capture without light. Any error in HSE06's gap passes into these energies.", "At a charge of 0 the electron is loosely trapped. In our tests such ones came out up to 1.1 eV deeper than in HSE06, so that charge's energy and levels aren't settled. That charge may be the lowest in mid-gap, so the energy there isn't settled.", "These numbers aren't settled, and are only for information. The charges that came out stable are +1, 0 and −1. With the Fermi level at the valence-band top, the formation energy came out at 1.35 eV at a charge of 0. A localised carrier's energy is from an orbital of the distorted cell without it, and moves with its band edge from r²SCAN to HSE06. Counted from the valence-band top, the runs put the level (+1/0) at 1.31 eV and the level (0/−1) at 1.59 eV. In mid-gap the formation energy came out at 0.92 eV.", "With the Fermi level at the valence-band top, the formation energy is 7.65 eV at a charge of −3. By these runs that charge is never stable, and in a larger cell the defect may not keep it."]}, "run_times": {"this_property": ["Our DFT code, r²SCAN single point, 2 runs (2 atoms): 2 s (6×6×6 k-mesh) and 2 s (9×9×9 k-mesh) on 4 vCPUs (AMD EPYC).", "Our DFT code, r²SCAN single point with band energies, 3 runs (2 atoms): from 2 s (6×6×6 k-mesh, bands at 46 k-points) to 3 s (6×6×6 k-mesh, bands at 19 k-points) on 4 vCPUs (AMD EPYC), summing to 7 s.", "Our DFT code, HSE06 single point with band energies (2 atoms, 6×6×6 k-mesh, bands at 3 k-points): 6 s on 16 vCPUs (AMD EPYC).", "Our DFT code, r²SCAN DFPT Γ-point phonons, permittivity and Born charges with their ground state (2 atoms, 6×6×6 k-mesh, 11×11×11 k-mesh for the density and further k-points of its own for the field's response): 11 s on 4 vCPUs (AMD EPYC).", "pydefect, finite-size charge corrections, 25 runs: 1 to 3 s each on 4 vCPUs, summing to 52 s.", "Its runs, timed or not, include those on the perfect crystal, and any on an element, but not those behind its hull of competing phases."]}}